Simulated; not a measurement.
{"material": "amorphous As₃₀Ge₂₀Sn₁₅Te₃₅", "nominal_atomic_percent": {"As": 30.0, "Ge": 20.0, "Sn": 15.0, "Te": 35.0}, "how_its_cells_were_made": "A learned potential (a NEP) cooled 6 melts of about 100 atoms (starting temperature 1200 K) at 0.7 K/ps, under 0.3 GPa, and another, PET-MAD, annealed them. VASP, in r²SCAN+rVV10 without spin, then relaxed each glass's atoms and volume at 0 K. The melts were cooled under a load, which was chosen to bring six trial glasses near their measured densities. So fast a quench leaves more disorder than a real glass has, and the composition may really crystallise or unmix.", "cell": "Number 1 of 6. One cell's values scatter about the glass's.", "atoms_in_the_cell": {"As": 30, "Ge": 20, "Sn": 15, "Te": 35}, "structure": {"method": "A learned potential's quench, last relaxed in r²SCAN+rVV10 by our DFT code.", "cubic_cell_side_angstrom": 14.402, "positions_angstrom": {"As": [[0.26, 0.11, 10.65], [6.59, 8.49, 7.75], [13.98, 0.69, 14.26], [5.05, 11.92, 9.0], [7.68, 2.22, 7.65], [9.99, 5.03, 6.66], [2.51, 10.21, 4.3], [9.96, 5.9, 8.91], [10.55, 13.77, 6.93], [13.67, 7.56, 8.71], [6.87, 11.09, 10.49], [4.22, 3.91, 12.04], [13.53, 1.4, 8.86], [10.7, 3.49, 0.47], [4.63, 3.18, 9.7], [1.85, 1.54, 13.85], [4.43, 9.8, 7.85], [10.59, 14.03, 0.84], [13.66, 5.19, 7.98], [6.81, 12.86, 7.5], [8.43, 11.21, 8.55], [1.42, 2.18, 11.51], [11.32, 2.15, 9.67], [2.77, 9.66, 0.44], [4.68, 7.77, 11.5], [12.33, 5.33, 5.89], [4.89, 14.32, 11.9], [5.84, 5.75, 12.29], [5.33, 0.73, 2.64], [7.42, 0.27, 9.15]], "Ge": [[6.71, 1.64, 0.82], [1.73, 7.32, 1.16], [13.54, 2.11, 1.92], [5.72, 2.05, 12.93], [5.75, 7.42, 3.42], [8.98, 12.44, 1.72], [4.55, 10.74, 5.55], [12.8, 13.65, 7.78], [11.94, 4.52, 9.62], [9.55, 13.35, 9.1], [2.47, 3.65, 2.38], [5.62, 0.9, 6.34], [12.36, 9.27, 0.66], [11.23, 8.05, 8.47], [9.26, 1.69, 1.28], [3.4, 1.21, 10.46], [7.1, 0.41, 4.34], [6.6, 8.64, 10.23], [1.15, 9.91, 13.02], [8.86, 4.64, 13.6]], "Sn": [[1.17, 11.15, 7.47], [10.32, 2.08, 7.22], [7.87, 13.49, 12.04], [11.82, 2.0, 12.78], [4.58, 5.95, 0.3], [9.08, 7.33, 0.53], [4.83, 10.1, 13.09], [12.67, 5.64, 1.95], [1.04, 2.1, 5.87], [7.38, 4.35, 9.45], [2.61, 6.42, 6.67], [7.33, 4.73, 4.16], [2.38, 7.78, 9.95], [0.01, 12.97, 1.61], [8.69, 7.53, 5.69]], "Te": [[6.17, 8.32, 0.86], [1.46, 1.15, 3.03], [1.02, 7.35, 12.6], [2.42, 4.18, 8.73], [13.27, 11.21, 13.52], [13.97, 8.54, 2.59], [13.05, 4.55, 11.95], [6.78, 12.81, 0.41], [0.55, 4.31, 0.51], [10.09, 10.0, 1.93], [9.03, 2.19, 3.86], [14.28, 13.16, 5.7], [5.6, 6.06, 7.54], [3.32, 11.56, 2.18], [11.96, 7.06, 13.74], [2.38, 10.68, 10.86], [2.12, 14.15, 8.75], [3.02, 13.53, 13.52], [12.04, 14.03, 3.02], [10.8, 9.35, 6.27], [1.16, 4.78, 4.51], [0.16, 8.47, 6.45], [8.14, 2.36, 11.9], [8.69, 7.84, 11.59], [10.6, 9.58, 10.54], [4.78, 2.72, 4.36], [13.3, 11.57, 9.29], [12.52, 2.75, 5.33], [8.53, 12.64, 4.26], [10.74, 13.32, 11.43], [6.66, 9.74, 4.31], [6.87, 4.33, 1.2], [3.82, 13.21, 5.35], [3.12, 7.73, 3.76], [9.78, 6.37, 3.19]]}}, "density": {"method": "The volume that VASP's r²SCAN+rVV10 gave after the learned potential's quench.", "known_error": "It was about 4% under the measured density in 32 chalcogenide glasses and films.", "g_per_cm3": 5.53}, "thermal_conductivity": {"method": "Calculated by the harmonic theory of Allen and Feldman, in r²SCAN+rVV10 without spin, by our plane-wave PAW DFT code. That relaxed the cell's atoms again at its volume, to 0.003 eV/Å, and found its force constants by perturbation theory, at 300 eV and Γ. They were interpolated to 4×4×4 wavevectors, with the long-ranged forces of the Born charges. A mode's diffusivity sums its couplings to the others by the heat flux, and we gave that sum's delta function a Gaussian's standard deviation of 0.34 meV, which is four spacings of the lower half of the modes. The modes have Bose–Einstein statistics, and the structure is frozen at every temperature. Anharmonicity, the long free paths of sound waves, any electrons' heat and a film's interfaces are left out.", "known_error": "It usually reads low, and it failed its check on changes. For about 35 chalcogenide glasses and films at room temperature, it gave a median of about 0.75 of the measured value, and 0.6 to 1.15 for eight in ten. Most bulk selenides read about 0.7, as did Ge₂Sb₂Te₅, the best-measured film, while one laboratory's films and two Te-rich glasses mostly read high. It followed the changes among bulk Ge–Ga–Se glasses, but among like tellurides it did worse than assuming none. Other temperatures are unchecked, and many such glasses soften or crystallise below 600 K.", "at_300_k_w_per_m_k": 0.16, "along_x_y_and_z_at_300_k_w_per_m_k": [0.161, 0.174, 0.145], "by_temperature_w_per_m_k": {"100 K": 0.148, "150 K": 0.155, "200 K": 0.158, "250 K": 0.159, "300 K": 0.16, "400 K": 0.161, "500 K": 0.161, "600 K": 0.161}}, "dielectric_response": {"method": "Perturbation theory in r²SCAN+rVV10 by our DFT code, on one shifted k-point, with the ions' part from the harmonic modes at Γ. One soft mode can dominate that part in a cell.", "known_error": "These weren't checked against measurements, and defect levels in a quenched cell's gap can inflate them. In 99 chalcogenide cells the electronic constant was a median 6% above that of a method in VASP, and the static one 9%. In this cell, the program warned that the k-points may be too few for this response.", "electronic_dielectric_constant": 19.4, "static_dielectric_constant": 39.8, "mean_born_charges_e": {"As": -0.56, "Ge": 1.93, "Sn": 3.19, "Te": -1.99}}, "run_times": ["r²SCAN+rVV10 relaxation, perturbation theory with a field and Allen–Feldman sums in our DFT code (100 atoms): 1,123 s on 16 vCPUs (AMD EPYC)."]}